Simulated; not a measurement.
{"formula": "Ti3SiC2", "space_group": "P6_3/mmc", "property": "sound speeds, the Debye temperature, and rough estimates of the thermal conductivity", "method": {"name": "Christoffel's equation for sound, starting from the crystal as relaxed in rev-vdW-DF2", "program": "VASP 6.6.1", "run_in": "rev-vdW-DF2", "by_quantity": ["Debye temperature, longitudinal speed of sound, transverse speed of sound: rev-vdW-DF2, from the elastic constants"], "in_general": "The elastic constants, from strained cells in the ground state's own method, give the speeds and the Debye temperature. Cahill's model gives the conductivity of a glass, and Slack's formula a rough one for the crystal, with no scattering calculated and the anharmonicity guessed from Poisson's ratio. In our test on 51 measured crystals, with r²SCAN's elastic constants, Slack's was typically off by a factor of 2.6, either way. The ground state's own program gives the stresses. Our own scripts fit the elastic constants to them, and apply the published formulas."}, "values": {"longitudinal_sound_speed_of_a_polycrystal_in_km/s": 9.16, "shear_sound_speed_of_a_polycrystal_in_km/s": 5.62, "Debye_mean_of_the_sound_speeds_in_km/s": 6.2, "highest_sound_speed_in_any_direction_in_km/s": 9.29, "lowest_sound_speed_in_any_direction_in_km/s": 5.34, "acoustic_impedance_of_a_polycrystal_in_MRayl": 41.5, "Debye_temperature_from_the_elastic_constants_in_K": 807, "least_lattice_thermal_conductivity_at_300_K_by_Cahill's_model_in_W/(m_K)": 1.51, "lattice_thermal_conductivity_at_300_K_by_Slack's_formula_in_W/(m_K)": null}, "structure": {"cell": {"a": 3.063, "c": 17.643}, "sites": [["Ti", "2a", 0, 0, 0], ["Ti", "4f", "1/3", "2/3", 0.135], ["Si", "2b", 0, 0, 0.25], ["C", "4f", "1/3", "2/3", 0.5723]], "relaxed_in": "rev-vdW-DF2", "starting_structure": "a measured one from the Crystallography Open Database"}, "notes_on_the_results": {"notes": ["Sound, from the elastic constants by VASP's rev-vdW-DF2: in a polycrystal 9.16 km/s lengthwise and 5.62 in shear, from a bulk modulus of 189 GPa, a shear modulus of 143 GPa and a density of 4.53 g/cm³. Its acoustic impedance is 41.5 MRayl.", "The three waves' speeds in km/s are 9.05, 5.86 and 5.56 along a; 8.88, 5.86 and 5.86 along c. Over all directions they range from 5.34 to 9.29.", "Debye temperature: 807 K, from a mean speed of 6.20 km/s, which is over the single crystal's directions and weights the slowest waves most.", "Cahill's model gives 1.51 W/(m K) at 300 K for the conductivity that its lattice would have as a glass, which is roughly the least that it could have.", "In rev-vdW-DF2 it is a metal, whose electrons carry and scatter heat, so Slack's estimate is left out."]}, "run_times": {"this_calculation": ["The learned potential PET-OMat, finite-difference Hessian to precondition DFT's relaxation, 4 runs (12 atoms): 9 to 11 s each on 4 vCPUs (Intel Xeon), summing to 40 s.", "VASP, rev-vdW-DF2 relaxation in a fixed cell for the elastic constants, 4 runs (12 atoms, 1,444 k-points): from 8.7 min (2 steps) to 36 min (3 steps) on 16 vCPUs, summing to 73 min.", "Together these used 20 vCPU-hours."]}}